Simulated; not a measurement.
{"molecule": "GeMe2(iPr)", "what": "The cross section and rate for the ionisation of isopropyldimethylgermanium by electrons, with its polarisability, in the gas", "formula": "C5H13Ge", "ligands": {"Me": "methyl", "iPr": "isopropyl"}, "about": "Each species is calculated as one molecule in vacuum, in its lowest form found. Molecules are chosen to fill series, and some have never been made.", "series": ["The ions of MMe2(iPr), in the gas", "The ions of GeMe2X, in the gas"], "method": {"structure": "The lowest form found of the neutral, a doublet, from starts that the learned potential OrbMol-v2 proposed. It was relaxed in ωB97X-D3(BJ), in PySCF.", "cross_section": "The binary-encounter-Bethe (BEB) model of Kim and Rudd (Phys. Rev. A 50, 3954), a formula with no fitted constant, on the binding and kinetic energies of Hartree–Fock orbitals from PySCF 2.15.1. Those are in def2-TZVP. The level with the largest share (96%) of the orbital that ωB97X-D3(BJ)'s ion lacks is moved to ωB97M-V's vertical ionisation energy, as is any that lies above that, and the others keep Hartree–Fock's energies, which are often too deep. The rates depend strongly on those levels, so they're rougher than the peak. It's the total over all the ions that a collision gives, but leaves out excitation followed by autoionisation. Orbitals of like energies are listed together. Atoms beyond Ne have that basis uncontracted, and SBKJC core potentials, after Huo and Kim (Chem. Phys. Lett. 319, 576). Ionisation from those cores is left out.", "on_G₀W₀'s_levels": "The same sum, on ωB97X-D3(BJ)'s orbitals in that basis, with their binding energies from PySCF's G₀W₀ (density-fitted, by analytic continuation), and with no level moved. Each estimates a band of the photoelectron spectrum, without spin–orbit coupling, though beyond about 20 eV a real band often breaks up into satellites. Levels that DFT puts deeper than 40 eV only keep DFT's energies, and are marked so. A level's make-up is Löwdin's, in the free atoms' orbitals. Each spin has levels of its own, which only roughly stand for the ion's multiplets.", "dipole_and_polarisability": "ωB97M-V without its VV10 term, in PySCF, with all electrons in x2c-TZVPPall and diffuse functions. The polarisability is the electronic part alone, from the dipole in small static fields."}, "checks_against_measurements": ["On 13 measured peak cross sections of main-group molecules (etchants, CO2 and halides of Si, Ga, Ge and Sn), BEB on Hartree–Fock's levels is off by a mean of 1.54 Å² (20.6%), and it misses the limits that were set beforehand (20% in values, 50% in their differences, and 85% of those with the right sign). Its mean signed error is -9.8%, and its largest is 3.71 Å². Its differences between related molecules are 38% off, and 10 of the 11 that are clearly not zero have the right sign. On those 13, BEB on G₀W₀'s levels is off by 22.7%, and misses the limits too. On 7 more (alcohols, oxides of nitrogen and C2H2), which are too few to judge, the two are off by 12.5% and 20.6%, or 16.1% and 19.5% with a rough value for SiMe4.", "The rates, and the cross sections away from the peak, aren't checked.", "On 240 measured photoelectron bands up to 20 eV, of 50 small closed-shell molecules with no metal (matched in order), G₀W₀ is off by a mean of 0.24 eV (1.6%) and at most 1.0 eV, which passes the limit of 3% that was set beforehand. On 58 measured first bands of closed shells, many with heavy atoms, G₀W₀ is off by a mean of 0.15 eV (1.3%) and at most 0.5 eV, which passes the limit of 3% that was set beforehand. Radicals' aren't checked.", "On 16 measured polarisabilities (of hydrides, halides, three metallocenes and OsO4), ωB97M-V is off by a mean of 0.31 Å³ (3.6%), which passes the limit of 6% that was set beforehand, as do its trends. It had no case like this one, so this counts as unchecked."], "vertical_ionisation_energy_eV": {"ωB97M-V": 7.07, "PBE0-D3(BJ)": 7.08, "r²SCAN-D4": 7.13, "B2GP-PLYP-D3(BJ)": 7.06, "CCSD(T)": 7.14}, "Hartree–Fock_orbitals_[binding_eV,kinetic_eV,electrons]": [[7.9, 18.4, 1, "moved to the ionisation energy"], [10.1, 28.5, 1], [10.5, 28.5, 1], [10.9, 26.9, 1], [11.3, 27.2, 1], [13.0, 31.4, 4], [14.4, 27.0, 3], [14.7, 25.9, 5], [15.1, 25.6, 3], [15.3, 23.6, 2], [15.8, 22.3, 1], [16.5, 24.9, 2], [17.3, 20.4, 1], [17.9, 19.8, 1], [21.5, 31.8, 2], [25.0, 33.8, 4], [25.6, 30.0, 2], [28.6, 33.6, 2], [305.2, 435.9, 10]], "BEB_cross_section_Å²": {"8 eV": 0.198, "10 eV": 0.613, "12 eV": 1.28, "15 eV": 2.75, "20 eV": 6.84, "30 eV": 12.6, "50 eV": 17.1, "70 eV": 17.8, "100 eV": 17.1, "200 eV": 13.2, "500 eV": 7.59, "1000 eV": 4.56}, "its_peak": {"eV": 70, "Å²": 17.8}, "BEB_rate_coefficient_for_Maxwellian_electrons_m³_per_s": {"kT = 2 eV": {"value": 8.3e-16, "with_the_methods'_highest_and_lowest_ionisation_energies": [8e-16, 8.3e-16]}, "kT = 3 eV": {"value": 4.8e-15, "with_the_methods'_highest_and_lowest_ionisation_energies": [4.7e-15, 4.8e-15]}, "kT = 5 eV": {"value": 2.7e-14, "with_the_methods'_highest_and_lowest_ionisation_energies": [2.6e-14, 2.7e-14]}, "kT = 10 eV": {"value": 1.3e-13, "with_the_methods'_highest_and_lowest_ionisation_energies": [1.3e-13, 1.3e-13]}}, "on_G₀W₀'s_levels": {"G₀W₀_levels_[binding_eV,kinetic_eV,electrons,make-up]": [[7.4, 19.1, 1, "66% Ge 4p"], [9.6, 29.2, 1, "61% C 2p"], [9.9, 29.3, 1, "61% C 2p"], [10.4, 27.8, 1, "68% C 2p, 20% Ge 4p"], [10.6, 28.1, 1, "69% C 2p"], [12.2, 31.4, 3, "63% C 2p, 34% H 1s"], [12.2, 33.6, 1, "72% C 2p, 25% H 1s"], [13.6, 27.6, 4, "60% C 2p, 37% H 1s"], [13.9, 26.3, 4, "59% C 2p, 36% H 1s"], [14.2, 25.8, 4, "63% C 2p, 32% H 1s"], [14.6, 22.7, 2, "58% C 2p, 26% H 1s"], [15.3, 25.5, 2, "66% C 2p, 26% H 1s"], [16.0, 20.8, 1, "61% C 2p"], [16.3, 20.9, 1, "56% C 2p, 23% Ge 4s"], [19.2, 32.3, 2, "32% C 2s, 30% H 1s"], [22.1, 34.7, 4, "50% C 2s, 36% H 1s"], [22.5, 30.3, 2, "50% C 2s, 34% H 1s"], [24.7, 34.0, 2, "62% C 2s, 23% H 1s"], [279.3, 435.5, 10, "99% C 1s", "DFT's"]], "BEB_cross_section_Å²": {"8 eV": 0.115, "10 eV": 0.524, "12 eV": 1.33, "15 eV": 3.39, "20 eV": 8.08, "30 eV": 14.5, "50 eV": 19.1, "70 eV": 19.8, "100 eV": 18.8, "200 eV": 14.4, "500 eV": 8.24, "1000 eV": 4.94}, "its_peak": {"eV": 67, "Å²": 19.8}, "BEB_rate_coefficient_for_Maxwellian_electrons_m³_per_s": {"kT = 2 eV": 8.2e-16, "kT = 3 eV": 5.3e-15, "kT = 5 eV": 3e-14, "kT = 10 eV": 1.5e-13}, "agreement": "Its first level, at 7.38 eV, is 4% above ωB97M-V's vertical ionisation energy. Its peak is 11% above that on Hartree–Fock's levels, and its rate at kT = 3 eV is 10% above theirs."}, "in_ωB97M-V": {"dipole_moment_D": 0.52, "mean_polarisability_Å³": 14.9}, "atoms_in_ωB97X-D3(BJ)_Å": "Ge 0.000 0.000 0.000; C 0.348 0.746 1.785; H 0.768 -0.019 2.454; H -0.577 1.136 2.236; H 1.074 1.572 1.707; C 1.718 -0.468 -0.833; H 1.575 -0.944 -1.814; H 2.281 -1.159 -0.189; H 2.324 0.443 -0.973; C -0.176 2.676 -1.075; C -0.931 1.342 -1.122; C -1.103 0.839 -2.557; H -0.685 3.440 -1.690; H 0.849 2.571 -1.469; H -0.101 3.072 -0.050; H -1.928 1.485 -0.672; H -0.124 0.662 -3.036; H -1.641 1.575 -3.178; H -1.665 -0.108 -2.594", "run_times": ["ωB97X-D3(BJ) relaxations of a neutral species, with its vibrations, and its single points in four functionals and with spin–orbit coupling, and its ions at that structure, its Hartree–Fock orbitals and its dipole in small fields, in PySCF (19 atoms): 833 s on 8 vCPUs (AMD EPYC).", "ωB97X-D3(BJ) single points of a neutral and its cation, with the neutral's Hartree–Fock orbitals and G0W0 levels, in PySCF (19 atoms): 140 s on 8 vCPUs (Intel Xeon)."]}